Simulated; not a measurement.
{"formula": "B4H10", "space_group": "P2_1/c", "property": "Bader charges", "method": {"name": "r²SCAN+rVV10, with Bader's analysis of the density", "program": "our DFT code", "known_error": "In our tests on over 100 crystals, our DFT code's and VASP's mean charges of an element differed by 0.01 e in the median, and by about 0.3 e at most, in perchlorates, where our DFT code's match a calculation with all the electrons."}, "notes": ["Sites are numbered by element in the order of the structure's list, and are given only where an element's atoms differ by 0.05 e or more.", "A Bader charge is not an oxidation state: in a salt it's usually smaller, and in an alloy it also counts how the atoms share the space.", "Our own script averages the atoms' charges, and gives any maximum of the density on a bond between two like atoms of a non-metal or metalloid to those atoms.", "The remaining notes are on the crystal's structure and ground state.", "In a crystal of molecules, the gap in r²SCAN+rVV10 was typically 35 to 45% narrower than by G₀W₀ in our tests."], "values": {"mean_charges_e": {"B": 1.52, "H": -0.61}, "charges_of_unlike_sites_e": {"B1": 1.77, "B2": 1.26, "B3": 1.26, "B4": 1.78, "H1": -0.58, "H2": -0.59, "H3": -0.63, "H4": -0.62, "H5": -0.63, "H6": -0.61, "H7": -0.58, "H8": -0.59, "H9": -0.61, "H10": -0.63}, "mean_basin_volumes_Å3": {"B": 4.2, "H": 9.7}}, "structure": {"cell": {"a": 5.64, "b": 9.886, "c": 8.805, "beta": 112.58}, "sites": [["B", "4e", 0.0694, 0.2083, 0.3918], ["B", "4e", 0.09, 0.5857, 0.2716], ["B", "4e", 0.2509, 0.7318, 0.2689], ["B", "4e", 0.3975, 0.5708, 0.2473], ["H", "4e", 0.0498, 0.565, 0.392], ["H", "4e", 0.0901, 0.1844, 0.5294], ["H", "4e", 0.1124, 0.0734, 0.3561], ["H", "4e", 0.1373, 0.7009, 0.6389], ["H", "4e", 0.192, 0.0156, 0.7336], ["H", "4e", 0.2351, 0.2275, 0.8733], ["H", "4e", 0.3073, 0.6994, 0.8877], ["H", "4e", 0.399, 0.5408, 0.1159], ["H", "4e", 0.4287, 0.0343, 0.1324], ["H", "4e", 0.442, 0.7096, 0.231]], "relaxed_in": "r²SCAN+rVV10", "starting_structure": "a calculated one from the Materials Project"}, "ground_state": {"method": "r²SCAN+rVV10", "program": "our DFT code", "energy_above_hull_meV_per_atom": 7, "magnetic_order": "none"}, "run_times": {"this_property": ["Our DFT code, r²SCAN+rVV10 single point with Bader charges (56 atoms, 90 k-points): 34 s on 16 vCPUs (AMD EPYC)."]}}